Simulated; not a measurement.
{"formula": "YbYCl6", "space_group": "C2", "property": "orbital make-up of the electronic states", "method": {"name": "r²SCAN+rVV10, with Löwdin's projections of the states", "program": "our DFT code", "known_error": "In our tests on 61 crystals, our DFT code and VASP agreed within 0.05 eV on a centre and 1 point on a share nine times in ten, but another choice of orbitals often changes a share by 10 to 60% of itself, and typically moves a centre by 0.1 eV, or by 0.3 for an early metal's d and 0.7 for a metal's p."}, "notes": ["Our DFT code projects the states on free atoms' orbitals, made orthogonal by Löwdin's method, and our own script averages over energy, so counts and shares are approximate.", "A shell's centre is the mean energy of the middle 80% of its filled states, over all its element's atoms, and its marks are the means around their 10% and 90% points. Its count includes its share of the bonds, so a formally empty shell has one too.", "The shares of the highest filled and the lowest empty state are means over any states that are degenerate with them. Those within 0.3 eV can differ, since a flatter band nearby can outweigh that state.", "The rest of the states lies in shells that aren't named, such as most elements' outer s, or in no orbital, as between the atoms. Most metals' empty p shells aren't projected on, so their neighbours' counts and shares take in part of that weight.", "The d shells of Yb and Y are wide enough to take in part of the neighbours' states, so their weight in the filled states can be too high.", "These states are calculated without spin–orbit coupling, which would split Yb 4f.", "The remaining notes are on the crystal's structure and ground state.", "r²SCAN binds trivalent Yb too weakly, by about 0.6 eV for each Yb atom beyond its usual error, and divalent YbCl₂ by 0.4, in our tests against measurement. It also puts Yb's filled 4f levels too high, which narrows the gap of a compound of divalent Yb or closes it.", "Beside the open 4f shell of trivalent Ce, Eu or Yb, the gap in r²SCAN+rVV10 usually opens at the 4f levels, and was 4 to 8 times too narrow in our tests on five oxides.", "With spin–orbit coupling a gap in r²SCAN+rVV10 is usually too narrow, so it needn't be nearer the real one than the gap without.", "r²SCAN+rVV10 can choose the wrong magnetic order, or give one to a crystal that really has none."], "caution": "The crystal's structure or ground state is in some doubt; see the notes after the results.", "values": {"filled_shells": {"Yb 5d": {"electrons_per_atom": 1.8, "centre_eV": null, "lower_mark_eV": null, "upper_mark_eV": -1.0}, "Yb 4f": {"electrons_per_atom": 13.1, "centre_eV": -1.32, "lower_mark_eV": -2.2, "upper_mark_eV": -0.4}, "Y 4d": {"electrons_per_atom": 1.6, "centre_eV": null, "lower_mark_eV": null, "upper_mark_eV": -0.8}, "Cl 3p": {"electrons_per_atom": 5.4, "centre_eV": -1.21, "lower_mark_eV": -2.3, "upper_mark_eV": -0.3}}, "shares_within_0.3_eV_of_the_valence_band_top_percent": {"Cl 3p": 77, "Yb 4f": 22, "Y 4d": 1, "the rest": 1}, "shares_within_0.3_eV_of_the_conduction_band_bottom_percent": {"Yb 4f": 85, "Cl 3p": 15}, "shares_of_the_highest_filled_state_percent": {"Cl 3p": 63, "Yb 4f": 36, "the rest": 1}, "shares_of_the_lowest_empty_state_percent": {"Yb 4f": 87, "Cl 3p": 13, "the rest": 1}}, "structure": {"cell": {"a": 6.79, "b": 11.722, "c": 6.275, "beta": 110.99}, "sites": [["Yb", "2a", 0, 0, 0], ["Y", "2a", 0, 0.3326, 0], ["Cl", "4c", 0.2235, 0.1641, 0.2505], ["Cl", "4c", 0.2398, 0.991, 0.7572], ["Cl", "4c", 0.2458, 0.344, 0.7558]], "relaxed_in": "r²SCAN+rVV10", "starting_structure": "a guess, made by putting other elements into another crystal's structure, and relaxing or resizing it with learned potentials"}, "ground_state": {"method": "r²SCAN+rVV10", "program": "our DFT code", "energy_above_hull_meV_per_atom": 15, "magnetic_order": "antiferromagnetic", "kind_of_order_is_decided_in_this_method": false}, "notes_on_the_results": {"notes": ["Part of Yb 5d lies far down, among the s bands, which pull its lower mark down to −13.4 eV, and can pull its centre too, which comes out at −4.68 eV, so neither is given as a value.", "Part of Y 4d lies far down, among the s bands, which pull its lower mark down to −13.4 eV, and can pull its centre too, which comes out at −3.15 eV, so neither is given as a value.", "Energies are from the valence-band top, and states are counted down to −12 eV, or −17 for Yb 5d, Y 4d and Cl 3p. A shell may have gaps between its marks, so its centre is a mean and needn't be a level. Weight in a distant band can pull a mark far out, and the centre too.", "The remaining notes are on the crystal's structure and ground state.", "The magnetic order is undecided, since the lowest states are too close to rank with confidence.", "The gap depends on the order: in r²SCAN+rVV10 and on the same k-points, another state, with a net moment of 1.0 μB per formula unit, has a gap that is 0.10 eV narrower."]}, "run_times": {"this_property": ["Our DFT code, r²SCAN+rVV10 single point with density of states (16 atoms, 75 k-points, 500-point k-mesh for the density of states, spin-polarised): 7.1 min on 16 vCPUs (Intel Xeon)."]}}